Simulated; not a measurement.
{"material": "amorphous Sn₅₄Al₂₇Ga₁₀In₉ oxide", "family": "amorphous oxide semiconductors", "design": {"base": "Sn", "second": "Ga", "second_percent": 10, "third": "In", "third_percent": 9, "fourth": "Al", "fourth_percent": 27}, "nominal_atomic_percent": {"Al": 9.75, "Ga": 3.61, "In": 3.25, "O": 63.9, "Sn": 19.49}, "method": "One cell of this glass, which learned potentials quenched from the melt and DFT then relaxed. One cell's values scatter about the glass's. Springs kept the hot anions from pairing. So fast a quench leaves more disorder than a real glass has, and the composition may really crystallise or unmix. VASP then calculated the cells in r²SCAN+rVV10 at one k-point, without spin. A cell counts as relaxed if no force is over 0.15 eV/Å. A learned potential proposes how the ions follow a strain or a field, and directions in which it slides are pinned. That can leave one cell's modulus a fifth too high. The moduli are Voigt's averages, an upper bound. Neighbours are counted within 1.32 times the cation's usual distance to its three nearest anions, and their means are over the cations. The mean bond length averages each kind of bond's median. The formation energy is from the elements' crystals and molecules, whose runs had their own cutoff and k-meshes, with no correction. The electrons' responses are plain r²SCAN's. The spectrum is of independent electrons on a finer mesh, with the empty bands raised by HSE06's shift. Tauc's line is fitted where α is 30,000 to 200,000 per cm, and no gap is given where it ends well below the cells' lowest transitions. The index is at 633 nm, from ε∞ in a finite field, with that spectrum's dispersion.", "check_against_measurements": {"summary": "Against measurements on dense films and bulk glasses of oxides and oxynitrides, this method's mean error, and its root-mean-square error in a change, were: density 1% low and 5% (45 cases); Young's modulus 18% low and 21% (29 cases); index 1% high and 3% (34 cases); dielectric constant κ 3% low and 37% (76 cases); Tauc gap 13% low and 23% (31 cases, and 1 with no value). Over amorphous materials of all sorts, they were 1% high and 2% for 50 bond lengths, and 1% high and 13% for 53 coordination numbers. No formation energy or thermal conductivity was compared.", "properties": {"density": {"bar": "met", "least_change_taken_as_resolved": "12%"}, "Young's modulus": {"bar": "missed, with an error in a change of 21% (23% among films), against a bar of 11% and 64% for predicting no change", "least_change_taken_as_resolved": "26%"}, "refractive index": {"bar": "missed, with an error in a change of 4.1% among films, against a bar of 3.5% and 19% for predicting no change", "least_change_taken_as_resolved": "7%"}, "dielectric constant κ": {"bar": "missed, with an error in a change of 37% (45% among films), against a bar of 15% and 90% for predicting no change", "least_change_taken_as_resolved": "57%"}, "mean bond length": {"bar": "missed, with an error in a change of 2.7% among films, against a bar of 2% and 22% for predicting no change", "least_change_taken_as_resolved": "4%"}, "mean coordination number": {"bar": "missed, with an error in a change of 13% (15% among films), against a bar of 10% and 69% for predicting no change", "least_change_taken_as_resolved": "17%"}}}, "atoms_in_the_cell": {"Al": 10, "Ga": 3, "In": 3, "O": 64, "Sn": 20}, "density_g_per_cm3": 6.005, "youngs_modulus_gpa": 153.929, "mean_coordination": 5.611, "mean_bond_length_angstrom": 2.011, "formation_energy_ev_per_atom": -2.138, "bulk_modulus_gpa": 133.214, "shear_modulus_gpa": 58.868, "failures": [], "structure_from_the_learned_potential": {"cubic_cell_side_angstrom": 10.548, "positions_angstrom": {"Al": [[4.232, 5.508, 9.585], [6.401, 7.733, 8.917], [10.112, 8.307, 4.897], [4.272, 8.172, 0.893], [1.959, 7.753, 2.922], [9.066, 0.932, 1.526], [6.953, 4.921, 8.098], [4.827, 2.904, 8.452], [1.289, 5.688, 5.949], [9.528, 6.244, 2.304]], "Ga": [[2.41, 8.597, 6.083], [7.201, 8.886, 6.506], [2.175, 7.512, 8.938]], "In": [[9.342, 8.766, 10.521], [0.389, 1.647, 9.303], [7.366, 5.092, 4.544]], "O": [[4.184, 9.892, 0.161], [3.773, 3.125, 5.23], [6.11, 2.412, 7.102], [3.517, 1.9, 7.676], [1.307, 4.742, 4.293], [8.85, 9.712, 1.813], [10.285, 10.104, 4.775], [5.961, 9.235, 7.981], [1.636, 3.622, 1.646], [1.205, 4.045, 6.843], [2.57, 0.963, 2.082], [7.742, 4.477, 6.52], [0.893, 1.077, 7.148], [2.683, 9.356, 7.873], [7.719, 0.109, 9.955], [5.154, 1.02, 3.612], [7.218, 4.27, 1.232], [9.586, 2.762, 5.392], [6.607, 6.942, 7.146], [2.351, 5.704, 9.77], [6.692, 8.951, 4.705], [5.95, 9.424, 2.273], [2.32, 1.402, 10.094], [10.009, 5.074, 0.94], [1.464, 7.23, 7.138], [8.375, 7.162, 1.201], [0.22, 10.341, 10.381], [2.523, 8.162, 0.183], [7.873, 0.144, 6.682], [5.408, 1.155, 9.102], [8.192, 8.096, 8.892], [9.114, 8.328, 6.368], [4.943, 0.167, 6.016], [9.156, 7.496, 3.696], [10.498, 3.697, 9.064], [9.163, 4.821, 3.407], [10.061, 5.816, 6.318], [0.249, 7.613, 9.404], [3.651, 8.521, 2.657], [6.762, 3.092, 4.146], [1.239, 7.732, 4.659], [0.581, 6.95, 2.004], [4.516, 6.326, 0.7], [10.19, 1.537, 2.8], [4.13, 3.703, 9.951], [3.027, 5.712, 5.75], [7.38, 1.282, 1.833], [6.03, 8.234, 0.088], [5.329, 5.407, 4.891], [6.658, 6.597, 2.975], [1.419, 2.058, 4.52], [4.092, 6.994, 8.462], [8.719, 5.378, 8.647], [7.254, 3.336, 9.138], [9.168, 1.943, 7.858], [5.073, 1.769, 0.958], [9.451, 2.104, 0.279], [6.346, 5.943, 9.521], [2.78, 6.116, 2.638], [5.072, 4.657, 7.851], [4.166, 8.134, 5.612], [2.651, 10.084, 4.846], [4.339, 3.727, 2.452], [1.176, 9.339, 2.328]], "Sn": [[6.16, 2.761, 2.281], [1.529, 5.506, 0.996], [7.58, 8.468, 2.898], [8.864, 3.938, 10.329], [2.119, 10.142, 0.589], [0.034, 3.358, 3.639], [4.717, 6.393, 6.56], [6.061, 0.035, 0.58], [9.645, 7.081, 7.889], [9.676, 0.888, 6.15], [9.651, 3.964, 7.178], [3.238, 2.595, 0.956], [5.454, 2.003, 5.298], [7.33, 1.326, 8.373], [4.316, 10.449, 7.914], [6.516, 6.196, 0.994], [2.195, 2.428, 6.315], [4.69, 9.613, 4.138], [3.519, 4.808, 3.979], [1.302, 0.337, 3.548]]}}, "structure_relaxed_by_dft": {"cubic_cell_side_angstrom": 10.529, "positions_angstrom": {"Al": [[4.237, 5.491, 9.559], [6.379, 7.717, 8.908], [10.091, 8.293, 4.883], [4.259, 8.144, 0.887], [1.952, 7.743, 2.906], [9.041, 0.936, 1.536], [6.941, 4.918, 8.082], [4.822, 2.896, 8.446], [1.282, 5.679, 5.938], [9.506, 6.234, 2.299]], "Ga": [[2.397, 8.58, 6.065], [7.195, 8.866, 6.506], [2.175, 7.498, 8.916]], "In": [[9.323, 8.754, 10.505], [0.4, 1.645, 9.277], [7.365, 5.09, 4.545]], "O": [[4.166, 9.862, 0.119], [3.772, 3.128, 5.223], [6.105, 2.41, 7.103], [3.507, 1.898, 7.673], [1.309, 4.744, 4.292], [8.835, 9.697, 1.817], [10.264, 10.085, 4.754], [5.937, 9.207, 7.965], [1.625, 3.625, 1.658], [1.206, 4.033, 6.827], [2.576, 0.959, 2.075], [7.732, 4.456, 6.514], [0.898, 1.056, 7.122], [2.663, 9.328, 7.87], [7.708, 0.096, 9.938], [5.145, 1.025, 3.613], [7.194, 4.249, 1.236], [9.582, 2.756, 5.366], [6.608, 6.913, 7.138], [2.352, 5.675, 9.728], [6.684, 8.945, 4.699], [5.933, 9.421, 2.272], [2.324, 1.405, 10.071], [9.99, 5.062, 0.938], [1.45, 7.21, 7.124], [8.353, 7.143, 1.193], [0.234, 10.307, 10.326], [2.513, 8.125, 0.196], [7.849, 0.151, 6.663], [5.403, 1.152, 9.097], [8.17, 8.089, 8.871], [9.112, 8.325, 6.366], [4.915, 0.179, 6.022], [9.127, 7.474, 3.695], [10.483, 3.696, 9.046], [9.15, 4.811, 3.396], [10.036, 5.805, 6.303], [0.245, 7.582, 9.401], [3.644, 8.508, 2.651], [6.761, 3.087, 4.151], [1.236, 7.721, 4.644], [0.569, 6.947, 1.995], [4.503, 6.303, 0.697], [10.176, 1.536, 2.788], [4.131, 3.695, 9.942], [3.019, 5.711, 5.746], [7.362, 1.281, 1.832], [6.013, 8.218, 0.096], [5.326, 5.398, 4.879], [6.638, 6.593, 2.973], [1.439, 2.064, 4.495], [4.103, 6.993, 8.452], [8.694, 5.375, 8.643], [7.238, 3.328, 9.127], [9.16, 1.937, 7.84], [5.051, 1.755, 0.97], [9.438, 2.091, 0.276], [6.325, 5.929, 9.51], [2.774, 6.112, 2.621], [5.058, 4.65, 7.842], [4.164, 8.124, 5.602], [2.643, 10.072, 4.837], [4.334, 3.734, 2.449], [1.17, 9.325, 2.31]], "Sn": [[6.141, 2.747, 2.293], [1.52, 5.51, 0.976], [7.562, 8.461, 2.892], [8.848, 3.926, 10.311], [2.116, 10.121, 0.58], [0.056, 3.36, 3.607], [4.713, 6.384, 6.542], [6.04, 0.036, 0.574], [9.623, 7.062, 7.881], [9.658, 0.886, 6.129], [9.64, 3.954, 7.16], [3.228, 2.594, 0.96], [5.448, 2.007, 5.3], [7.325, 1.32, 8.364], [4.296, 10.427, 7.923], [6.501, 6.173, 1.002], [2.197, 2.418, 6.3], [4.679, 9.605, 4.136], [3.508, 4.813, 3.972], [1.302, 0.341, 3.532]]}}, "run_times": ["melt and quench on the learned potential PET-MAD-S 1.6 (with VASP's single points, to correct its pressure), 6 runs (97 to 102 atoms): 2,206 to 5,444 s each on 16 vCPUs (AMD EPYC, Intel Xeon).", "r²SCAN+rVV10 relaxation in VASP, 6 runs (97 to 102 atoms): 469 to 2,651 s each on 16 vCPUs (AMD EPYC, Intel Xeon).", "r²SCAN response to a field in VASP, 4 runs (97 atoms): 938 to 3,164 s each on 16 vCPUs (AMD EPYC, Intel Xeon).", "r²SCAN+rVV10 force constants in VASP, 4 runs (97 atoms): 957 to 1,698 s each on 16 vCPUs (AMD EPYC).", "r²SCAN+rVV10 elastic constants in VASP, 6 runs (97 to 102 atoms): 1,362 to 3,019 s each on 16 vCPUs (AMD EPYC, Intel Xeon).", "HSE06 levels in VASP, 4 runs (97 atoms): 129 to 151 s each on 16 vCPUs (AMD EPYC, Intel Xeon).", "r²SCAN optical spectrum in VASP, 4 runs (97 atoms): 951 to 2,499 s each on 16 vCPUs (AMD EPYC)."]}